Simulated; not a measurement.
{"formula": "NaMn(SO4)2", "space_group": "C2/m", "property": "Bader charges", "method": {"name": "r²SCAN+U (U = 1.7 eV on Mn), with Bader's analysis of the density", "program": "our DFT code", "known_error": "In our tests on over 100 crystals, our DFT code's and VASP's mean charges of an element differed by 0.01 e in the median, and by about 0.3 e at most, in perchlorates, where our DFT code's match a calculation with all the electrons."}, "notes": ["Sites are numbered by element in the order of the structure's list, and are given only where an element's atoms differ by 0.05 e or more.", "A Bader charge is not an oxidation state: in a salt it's usually smaller, and in an alloy it also counts how the atoms share the space.", "Our own script averages the atoms' charges, and gives any maximum of the density on a bond between two like atoms of a non-metal or metalloid to those atoms.", "The remaining notes are on the crystal's structure and ground state.", "In our tests on oxides, the gap in r²SCAN with a U missed measured ones by 0.5 eV on average, and was about as often too wide as too narrow.", "r²SCAN+U can choose the wrong magnetic order, or give one to a crystal that really has none."], "values": {"mean_charges_e": {"Na": 0.92, "Mn": 1.98, "S": 4.1, "O": -1.39}, "charges_of_unlike_sites_e": {"O1": -1.33, "O2": -1.41, "O3": -1.4}, "mean_basin_volumes_Å3": {"Na": 8.9, "Mn": 7.8, "S": 3.5, "O": 15.1}}, "structure": {"cell": {"a": 7.802, "b": 5.271, "c": 7.117, "beta": 93.98}, "sites": [["Na", "2a", 0, 0, 0], ["Mn", "2c", 0, 0, 0.5], ["S", "4i", 0.3638, 0, 0.7257], ["O", "4i", 0.2391, 0, 0.5541], ["O", "4i", 0.2819, 0, 0.9006], ["O", "8j", 0.0273, 0.2702, 0.2897]], "relaxed_in": "r²SCAN+U (U = 1.7 eV on Mn)", "starting_structure": "a calculated one, made by putting other elements into a structure from the Materials Project or the Crystallography Open Database and relaxing it with the learned potential PET-OMat"}, "ground_state": {"method": "r²SCAN+U", "program": "our DFT code", "energy_above_hull_meV_per_atom": 0, "magnetic_order": "antiferromagnetic"}, "run_times": {"this_property": ["Our DFT code, r²SCAN+U single point with Bader charges (24 atoms, 144 k-points, spin-polarised): 63 s on 16 vCPUs (AMD EPYC)."]}}